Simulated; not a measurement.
{"formula": "NbReSi", "space_group": "P-62m", "property": "core-level binding energy in X-ray photoemission", "of": {"line": "Nb 3d5/2"}, "method": {"name": "HSE06 without the valence electrons' spin–orbit coupling, with a core electron lifted to the Fermi level on one atom in a supercell of 72 atoms, and the valence electrons relaxed (ΔSCF)", "program": "dft", "known_error": "In our tests without moments, this calculation in HSE06 put 15 measured lines of elements past Ti too low by 0.4 to 2.8 eV, so only differences between one element's crystals should be set against measurements."}, "notes": ["The energies are the calculation's own, with no measured line to set their scale. In the supercell, the DFT code's search for a lower state of the electrons was off. Satellites, vibrations and surfaces are left out.", "The remaining notes are on the crystal's structure and ground state.", "A real form can lie above another if it is made at high pressure or temperature. DFT can also misrank two forms, as r²SCAN puts rutile above anatase, and hcp Co above bcc."], "caution": "The crystal's structure or ground state is in some doubt; see the notes after the results.", "values": {"binding_energy_from_the_fermi_level_eV": 202.52, "counted_from": "the Fermi level"}, "structure": {"cell": {"a": 6.826, "c": 3.312}, "sites": [["Nb", "3f", 0.4024, 0, 0], ["Re", "3g", 0.7426, 0, 0.5], ["Si", "1a", 0, 0, 0], ["Si", "2d", "1/3", "2/3", 0.5]], "relaxed_in": "r²SCAN", "starting_structure": "a calculated one from the Materials Project"}, "ground_state": {"method": "r²SCAN", "program": "dft", "energy_above_hull_meV_per_atom": 9, "magnetic_order": "none"}, "notes_on_the_results": {"notes": ["The same calculation in plain r²SCAN gives 203.91 eV. Part of that difference is the core's own, and alike in all of the element's crystals.", "The remaining notes are on the crystal's structure and ground state.", "The crystal lies 9 meV per atom above another structure of this formula, one from the Materials Project in space group Ima2."]}, "run_times": {"this_property": ["HSE06 single point (9 atoms, 256 k-points): 36 s on 16 vCPUs (AMD EPYC).", "HSE06 ΔSCF core-level binding energy from a ground state and a spin-polarised core-hole run (72 atoms, 32 k-points): 3.5 h on 32 vCPUs (Intel Xeon).", "r²SCAN single point (9 atoms, 256 k-points): 28 s on 4 vCPUs (Intel Xeon).", "r²SCAN ΔSCF core-level binding energy from a ground state and a spin-polarised core-hole run (72 atoms, 32 k-points): 4.1 min on 16 vCPUs (AMD EPYC).", "Together these used 113 vCPU-hours."]}}